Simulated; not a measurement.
{"formula": "Cr3Mn", "space_group": "P4/mmm", "property": "Bader charges", "method": {"name": "r²SCAN, with Bader's analysis of the density", "program": "our DFT code", "known_error": "In our tests on over 100 crystals, our DFT code's and VASP's mean charges of an element differed by 0.01 e in the median, and by about 0.3 e at most, in perchlorates, where our DFT code's match a calculation with all the electrons."}, "notes": ["Sites are numbered by element in the order of the structure's list, and are given only where an element's atoms differ by 0.05 e or more.", "A Bader charge is not an oxidation state: in a salt it's usually smaller, and in an alloy it also counts how the atoms share the space.", "Our own script averages the atoms' charges, and gives any maximum of the density on a bond between two like atoms of a non-metal or metalloid to those atoms.", "Electrons between the atoms, as in an electride, count as an atom's unless the density has a maximum there.", "The remaining notes are on the crystal's structure and ground state.", "r²SCAN puts the magnetic metals Cr, Fe and Co too low in energy beside many of their compounds, so one that has been made can seem unstable, most of all where that element is among its competing phases.", "r²SCAN can give a metal moments that are too large, or that the real one lacks, and can choose the wrong order.", "r²SCAN's large moments on Cr made several metals' volumes over 5% too large in our tests."], "structure": {"cell": {"a": 2.99, "c": 6.034}, "sites": [["Cr", "1a", 0, 0, 0], ["Cr", "2h", 0.5, 0.5, 0.2473], ["Mn", "1b", 0, 0, 0.5]], "relaxed_in": "r²SCAN", "starting_structure": "a calculated one from the Alexandria database"}, "values": {"mean_charges_e": {"Cr": 0.04, "Mn": -0.11}, "charges_of_unlike_sites_e": {"Cr1": -0.01, "Cr2": 0.06}, "mean_basin_volumes_Å3": {"Cr": 13.4, "Mn": 13.8}}, "ground_state": {"method": "r²SCAN", "program": "our DFT code", "energy_above_hull_meV_per_atom": 23, "magnetic_order": "ferrimagnetic"}, "run_times": {"this_property": ["Our DFT code, r²SCAN single point with Bader charges (4 atoms, 3,872 k-points, spin-polarised): 80 s on 4 vCPUs (AMD EPYC)."]}}